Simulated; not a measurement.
{"formula": "RaLa2Mn2O7", "space_group": "I4/mmm", "property": "optical response and colour of a metal", "method": {"name": "r²SCAN+U (U = 1.7 eV on Mn)", "program": "dft", "known_error": "In our tests on 21 metals, its reflectance near 633 nm missed the measured one by 4 percentage points in the median, but by 19 to 28 in copper, TiN and AuAl₂, and in an earlier test by 38 in VN."}, "notes": ["The spectrum is that of independent particles, without local fields or spin–orbit coupling. The free electrons' damping isn't calculated, but taken as 0.1 eV. The transitions between bands are smeared by 0.1 eV, and their lifetimes, which would smooth peaks and dips, are left out.", "A reflectance is a flat surface's at normal incidence, and the colour is that of its mirror reflection in daylight. They and ε are means over polarisations. The film is free-standing and has that mean ε, and the sunlight is AM1.5G. The sphere is far smaller than the wavelength, and a value for a range is a mean over photon energy. The dip is the lowest clear local minimum from 390 to 750 nm, and its place is only rough.", "These are the figures of the magnetic order that is given, and can change much with that order. The plasma energy and colour can be far off if the moments are false. r²SCAN+U misplaces the f levels of La, so the transitions from or to them are unreliable.", "The lowest plasmon is taken as the first energy at which ε₁ rises through zero with an ε₂ under 2, or under 5 if that zero is sharp.", "The remaining notes are on the crystal's structure and ground state.", "Nearly all the compounds of Ra from which the hull is built are copies of like elements' compounds, so a missing competing phase is likelier than usual.", "r²SCAN+U can choose the wrong magnetic order, or give one to a crystal that really has none."], "caution": "The crystal's structure or ground state is in some doubt; see the notes after the results.", "structure": {"cell": {"a": 3.972, "c": 20.803}, "sites": [["Ra", "2a", 0, 0, 0], ["La", "4e", 0, 0, 0.1824], ["Mn", "4e", 0, 0, 0.4006], ["O", "2b", 0, 0, 0.5], ["O", "4e", 0, 0, 0.2947], ["O", "8g", 0, 0.5, 0.1075]], "relaxed_in": "r²SCAN+U (U = 1.7 eV on Mn)", "starting_structure": "a guess, made by putting other elements into another crystal's structure, with its cell estimated from like compounds, by learned potentials and a fit to DFT's volumes"}, "values": {"unscreened_plasma_energy_of_free_electrons_eV": 2.21, "least_unscreened_plasma_energy_over_polarisations_eV": 0.29, "polarisation_of_plasmon_and_onset": "across c", "lowest_plasmon_eV": null, "interband_onset_eV": null, "reflectance_percent": {"450 nm": 10, "550 nm": 9, "633 nm": 12, "650 nm": 16}, "permittivity_at_633_nm": {"ε1": 1.4, "ε2": 1.9}, "dip_in_reflectance": {"wavelength_nm": 500, "reflectance_percent": 8}, "interband_ε2": {"0.5 eV": 3.5, "0.75 eV": 4.1, "1 eV": 3.3, "1.25 eV": 9.7, "1.5 eV": 3.5, "2 eV": 1.7, "3 eV": 1.2, "5 eV": 1.9}, "colour_CIELAB": {"L*": 36, "a*": 6, "b*": -3, "C*": 7}, "sunlight_absorbed_by_an_opaque_piece_percent": 76, "daylight_through_a_10_nm_film_percent": 85, "width_of_hyperbolic_range_eV": 0.6, "absorption_of_a_small_sphere_in_water_um2_per_um3": {"400 to 700 nm": 9.4, "700 to 1350 nm": 16}, "mean_interband_ε2_from_800_to_2500_nm": 5.1}, "ground_state": {"method": "r²SCAN+U", "program": "dft", "energy_above_hull_meV_per_atom": 8, "magnetic_order": "ferromagnetic", "kind_of_order_is_decided_in_this_method": false}, "notes_on_the_results": {"notes": ["The free electrons' plasma energy is 2.21 eV (2.7 across c and 0.3 along c). The plasmon is given for light polarised across c, where the crystal conducts best. That polarisation's ε₁ first rises through zero at 1.11 eV, but with an ε₂ of 3.0 that is too damped to count as a plasmon. With such a loss a zero counts only if its width is under a fifth of its energy, and this one's width is 0.53 eV. That polarisation has no plasmon up to 24 eV. By axis, the lowest plasmons are: none under 8 eV (a zero at 1.11 eV is too damped) across c and 1.67 eV along c.", "Up to 8 eV, the mean ε₂ of the transitions between bands has local peaks of 4.5 at 0.7 eV, 11 at 1.3 eV and 4.9 at 5.9 eV. For light polarised across c, the ε₂ of the transitions between bands is already over 1 at 0.3 eV, the lowest energy that is looked at, so no onset is given. But it falls under 1 higher up. Counting only energies below 5 eV, it stays there longest from 2.04 eV, and that stretch ends at 4.79 eV.", "At 633 nm, depending on the polarisation, it reflects 11% across c and 14% along c, a contrast of 3 points.", "Between 0.5 and 5 eV, a small sphere of it in water absorbs with its most prominent peak at 1.56 eV, where its cross-section for each volume is 27 μm² per μm³ and ε is −2.8 + 3.0i for the polarisation that absorbs most. The sphere's plasmon needs ε₁ near −3.5 and a small ε₂.", "From 0.3 eV, the lowest energy that is looked at, to 0.90 eV the crystal is hyperbolic: ε₁ is negative for one polarisation and positive for another, and in both larger in size than ε₂. The loss matters least at 0.34 eV, where ε is −49 + 20i across c and 13 + 1.1i along c. Its upper end is set by the negative ε₁, and just beyond it ε is −3.3 + 3.3i across c.", "The remaining notes are on the crystal's structure and ground state.", "The magnetic order is undecided, since the lowest states are too close to rank with confidence.", "The Mn ions lie on a symmetry axis and, by a rough count from the net moment, may have their d level partly filled, and no run started from a Jahn–Teller distortion that alternates from ion to ion. So r²SCAN+U could have missed a gap that needs such a distortion, or an order of the orbitals or charges.", "The crystal comes out as a metal with its U, which suits insulators: a U favours moments, and an order of charges or orbitals that would open a gap can be missed."]}, "run_times": {"this_property": ["r²SCAN+U single point with independent-particle optics (12 atoms, 784 k-points, 91 empty bands, k·p interpolation between the k-points, spin-polarised): 39 min on 16 vCPUs (Intel Xeon)."]}}